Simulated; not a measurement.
{"formula": "NbS2", "space_group": "P6_3/mmc", "property": "shifts of the vibrations at Γ with pressure", "method": {"name": "harmonic modes at Γ, from force constants by displacements in r²SCAN+rVV10, in cells with 1% less and more volume, with the shape and atoms relaxed, in the same magnetic order", "program": "The DFT code, with our own scripts for the modes and their slopes", "known_error": "We haven't tested a magnet's slopes against measurement, but in 14 insulators without moments, half of 62 measured slopes, all under 10 cm⁻¹ per GPa, were met within 0.4."}, "notes": ["A Grüneisen parameter is −d ln ν/d ln V, and a slope is that times the frequency over the bulk modulus, both at zero pressure and 0 K.", "Under 50 cm⁻¹ neither a Grüneisen parameter nor a slope counts as a value, since a small error in the forces can change them much.", "In our tests, two codes' Grüneisen parameters differed by up to 0.15 for lines above 170 cm⁻¹, and mostly by up to 0.4 for those from 90 to 150, and none under 90 was compared. For a line near 90 cm⁻¹ that pressure softens fast, they were −5.9 and −4.4.", "Polar modes are taken at their transverse frequencies.", "The magnetic order lowers the symmetry, and so splits some lines. Their means are given.", "The remaining notes are on the crystal's structure and ground state.", "r²SCAN+rVV10 can choose the wrong magnetic order, or give one to a crystal that really has none."], "caution": "The crystal's structure or ground state is in some doubt; see the notes after the results.", "values": {"highest_mode_slope_cm-1_per_GPa": 5.7, "highest_mode_gruneisen_parameter": 0.52, "least_gruneisen_parameter_of_modes_from_50_cm-1": 0.11, "modes": [{"frequency_cm-1": 32, "symmetry": "E2g", "allowed_in": "Raman", "gruneisen_parameter": null, "slope_cm-1_per_GPa": null, "kinetic_energy_and_motion": "Nb 60%, S 40%"}, {"frequency_cm-1": 55, "symmetry": "B1g", "allowed_in": "neither Raman nor infrared", "gruneisen_parameter": 7.2, "slope_cm-1_per_GPa": 10.8, "kinetic_energy_and_motion": "Nb 62%, S 38%"}, {"frequency_cm-1": 215, "symmetry": "E2u", "allowed_in": "neither Raman nor infrared", "gruneisen_parameter": 0.37, "slope_cm-1_per_GPa": 2.2, "kinetic_energy_and_motion": "S 100%"}, {"frequency_cm-1": 219, "symmetry": "E1g", "allowed_in": "Raman", "gruneisen_parameter": 0.59, "slope_cm-1_per_GPa": 3.5, "kinetic_energy_and_motion": "S 100%"}, {"frequency_cm-1": 323, "symmetry": "E1u", "allowed_in": "infrared", "gruneisen_parameter": 0.3, "slope_cm-1_per_GPa": 2.6, "kinetic_energy_and_motion": "S 59%, Nb 41%; stretches Nb–S"}, {"frequency_cm-1": 324, "symmetry": "E2g", "allowed_in": "Raman", "gruneisen_parameter": 0.32, "slope_cm-1_per_GPa": 2.9, "kinetic_energy_and_motion": "S 60%, Nb 40%; stretches Nb–S"}, {"frequency_cm-1": 379, "symmetry": "B2u", "allowed_in": "neither Raman nor infrared", "gruneisen_parameter": 0.16, "slope_cm-1_per_GPa": 1.7, "kinetic_energy_and_motion": "S 100%"}, {"frequency_cm-1": 383, "symmetry": "A2u", "allowed_in": "infrared", "gruneisen_parameter": 0.11, "slope_cm-1_per_GPa": 1.2, "kinetic_energy_and_motion": "S 59%, Nb 41%; stretches Nb–S"}, {"frequency_cm-1": 388, "symmetry": "A1g", "allowed_in": "Raman", "gruneisen_parameter": 0.45, "slope_cm-1_per_GPa": 4.8, "kinetic_energy_and_motion": "S 100%"}, {"frequency_cm-1": 408, "symmetry": "B1g", "allowed_in": "neither Raman nor infrared", "gruneisen_parameter": 0.52, "slope_cm-1_per_GPa": 5.7, "kinetic_energy_and_motion": "S 62%, Nb 38%; stretches Nb–S"}], "bulk_modulus_GPa": 37, "percent_change_of_axes_for_1_percent_of_volume": {"a": 0.11, "c": 0.77}}, "measured": ["Measured on NbS2 (phase not stated): bulk modulus 57 GPa.", "Measured on NbS2 (3-layer polytype, R3m): bulk modulus 57 GPa (powder X-ray diffraction in a diamond anvil cell to 14 GPa)."], "structure": {"cell": {"a": 3.34, "c": 12.14}, "sites": [["Nb", "2b", 0, 0, 0.25], ["S", "4f", "1/3", "2/3", 0.1216]], "relaxed_in": "r²SCAN+rVV10", "starting_structure": "a calculated one from the Materials Project"}, "ground_state": {"method": "r²SCAN+rVV10", "program": "dft", "energy_above_hull_meV_per_atom": 0, "magnetic_order": "antiferromagnetic"}, "notes_on_the_results": {"notes": ["A separate calculation of its harmonic spectrum, by frozen waves, found no imaginary mode at its own wavevectors.", "The remaining notes are on the crystal's structure and ground state.", "In its magnetic order, a distortion shifts atoms by up to 0.02 Å, which is averaged out in the structure that is given.", "Calculated moments can open a gap as narrow as this crystal's in one that is really a metal, as r²SCAN's do in TaSe₂, though a real gap may also be wider."]}, "run_times": {"this_property": ["r²SCAN+rVV10 relaxation in a fixed cell, 6 runs (24 atoms, 108 k-points, spin-polarised): from 19 s (1 step) to 51 s (5 steps) on 16 vCPUs (AMD EPYC), summing to 3.2 min.", "r²SCAN+rVV10 finite-difference Γ-point phonons with their ground state, 4 runs (24 atoms, spin-polarised): from 39 min (108 k-points) to 86 min (336 k-points) on 16 vCPUs (AMD EPYC), summing to 4.4 h.", "Together these used 72 vCPU-hours."]}}